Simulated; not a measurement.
{"formula": "U6CN5", "space_group": "C2/m", "property": "relaxed structure and formation energy", "method": {"name": "r²SCAN", "program": "dft", "known_error": "On compounds of Pa to Cm in our tests, with or without rVV10, it missed over 50 measured formation enthalpies by 0.07 to 0.08 eV per atom and 147 volumes by 2.2% on average. Its competing phases and elements may have used any of our builds. Put on one zero, their energies agreed within 0.13 meV per atom in nine of ten, but about one magnetic run in fifty ended in another state."}, "notes": ["A learned potential took the relaxation's first steps, and DFT finished it. No distortion of lower symmetry was looked for, except any that an order of spins or orbitals brings, so the crystal may be unstable against one.", "The values with spin–orbit coupling rest on a further run, with no atom moved and the spins started along c. All the others leave it out. With Pa to Cm we haven't tested the coupling's effect on the formation energy against measurement, and it can differ much between functionals and between programs.", "The hull is built from a list of measured and predicted phases of these elements, in the same method. Most of those were relaxed by a learned potential and then loosely by DFT, which in a few left the potential's cell as it was.", "In our tests the cohesive energies of Th to Cm missed by up to 1 eV per atom.", "The states at the Fermi level are averaged over about 0.1 eV.", "A label such as U1 counts that element's sites, in the structure's order.", "Our list of phases has no other structure of this formula, so none was compared.", "A partly filled 5f shell has several states in r²SCAN, and a calculation can end in one that is up to 0.1 eV per atom above the lowest, with another gap and another ranking of the magnetic orders. In our tests, r²SCAN's volumes for metals with moments on uranium ran from 4% too small to 7% too large.", "The moments on uranium are the spins alone, without the orbital moment, which opposes the spin and is usually as large or larger. The real moments on uranium, and their order, may be quite different, and in many such metals they vanish.", "Uranium has no stable isotope, so this crystal is radioactive.", "DFT can miss strong correlation in the 5f bands of uranium, so the real states at the Fermi level may be quite different.", "r²SCAN can give a metal moments that are too large, or that the real one lacks, and can choose the wrong order."], "caution": "Some of these results are doubtful; see the notes after them.", "structure": {"cell": {"a": 6.182, "b": 10.307, "c": 5.955, "beta": 108.66}, "sites": [["U", "4i", 0.2516, 0, 0.7479], ["U", "8j", 0.249, 0.332, 0.749], ["C", "2a", 0, 0, 0], ["N", "2d", 0, 0.5, 0.5], ["N", "4g", 0, 0.3332, 0], ["N", "4h", 0, 0.1643, 0.5]], "relaxed_in": "r²SCAN", "before_relaxation": {"source": "a calculated one from the Alexandria database", "space_group": "C2/m", "cell": {"a": 5.98, "b": 10.364, "c": 5.976, "beta": 109.49}, "sites": [["U", "4i", 0.2522, 0, 0.7488], ["U", "8j", 0.2482, 0.332, 0.7485], ["C", "2a", 0, 0, 0], ["N", "2d", 0, 0.5, 0.5], ["N", "4g", 0, 0.3332, 0], ["N", "4h", 0, 0.164, 0.5]]}}, "values": {"formation_energy_eV_per_atom": -1.311, "energy_above_hull_meV_per_atom": 3, "cohesive_energy_eV_per_atom": 6.67, "band_gap_eV": 0.0, "states_at_fermi_level_per_eV_per_atom": 0.65, "unenhanced_sommerfeld_coefficient_mJ_per_K2_per_mol_of_atoms": 1.53, "density_g_per_cm3": 13.95, "volume_Å3_per_atom": 14.98, "magnetic_order": "antiferromagnetic", "kind_of_order_is_decided_in_this_method": true, "net_moment_μB_per_formula_unit": 0.0, "formation_energy_with_spin_orbit_eV_per_atom": -1.358, "band_gap_with_spin_orbit_eV": 0.0, "states_at_fermi_level_with_spin_orbit_per_eV_per_atom": 0.85, "dimensions_of_bonding": 3, "is_polar": false, "nearest_neighbours_Å": {"U–N": 2.45, "U–C": 2.48}, "neighbours": {"U1": "5 N (3 at 2.45 and 2 at 2.47 Å), 1 C at 2.48 Å and 12 U at 3.42 to 3.56 Å [UN₅C octahedron]", "U2": "5 N (1 at 2.46 and 4 at 2.47 Å), 1 C at 2.48 Å and 12 U at 3.42 to 3.56 Å [UN₅C octahedron]", "C": "6 U at 2.48 Å", "N1": "6 U (2 at 2.45 and 4 at 2.47 Å)", "N2": "6 U (2 at 2.46 and 4 at 2.47 Å)", "N3": "6 U (2 at 2.45 and 4 at 2.47 Å)"}, "lowest_mixture_of_other_formulas": [{"formula": "U4CN3", "space_group": "Pm-3m", "share_of_atoms": 0.667, "formation_energy_eV_per_atom": -1.212, "structure_is_from": "Alexandria"}, {"formula": "UN", "space_group": "R-3m", "share_of_atoms": 0.333, "formation_energy_eV_per_atom": -1.516, "structure_is_from": "the Materials Project"}], "energy_above_that_mixture_meV_per_atom": 3}, "notes_on_the_results": {"notes": ["Through its 1 C and 5 N, each U shares edges with 12 U, and corners with 6 U (U–N/C–U 178 to 180°).", "The formation energy is relative to α-U, graphite and N₂ molecules.", "The relaxed crystal is itself among the listed phases, one from Alexandria.", "Against the structure on which the magnetic orders were first compared, the lowest one's relaxation strains the crystal by up to 3.4%.", "Spin–orbit coupling's change in the states at the Fermi level is so large that it may come from a sharp peak in the density of states, and is then unreliable."]}, "run_times": {"relaxation_and_ground_state": ["The learned potential PET-OMat, first guess at the structure, which DFT may not use (12 atoms): 10 s on 4 vCPUs (AMD EPYC).", "r²SCAN single point, 2 runs (12 atoms): 29 s (4×4×4 k-mesh, spin-polarised) and 42 s (192 k-points, light settings) on 4 vCPUs (Intel Xeon).", "r²SCAN single point, 25 runs (spin-polarised): from 12 s (24 atoms, 100 k-points, light settings) to 67 s (12 atoms, 576 k-points) on 16 vCPUs, summing to 14 min.", "r²SCAN relaxation, 3 runs (spin-polarised): from 6.3 min (12 atoms, 294 k-points, 7 steps) to 7.4 min (12 atoms, 252 k-points, 6 steps) on 16 vCPUs (Intel Xeon), summing to 21 min.", "r²SCAN single point with band energies (24 atoms, 288 k-points, bands at 228 k-points, spin-polarised): 3.0 min on 16 vCPUs (Intel Xeon).", "r²SCAN single point with density of states (24 atoms, 63 k-points, 504-point k-mesh for the density of states, spin-polarised): 70 s on 16 vCPUs (Intel Xeon).", "r²SCAN+SOC single point with density of states (24 atoms, 63 k-points, 504-point k-mesh for the density of states): 4.2 min on 16 vCPUs (Intel Xeon).", "Together these used 12 vCPU-hours."]}}